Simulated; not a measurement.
{"formula": "Mg2Au2In", "space_group": "P4/mbm", "property": "Mössbauer parameters", "of": {"nucleus": "197Au"}, "method": {"name": "r²SCAN", "program": "dft", "known_error": "Those of linear gold(I) were 11 to 38% too small, and those of square-planar gold(III) up to 1.9 mm/s off, most of all where the measured one is near zero."}, "notes": ["Spin–orbit coupling is left out, which can move the gradients at and beside Au and In. In our tests it moved some heavy elements' by next to nothing, and Bi's in Bi₂Se₃ by over half.", "Where the asymmetry is near 1, the signs and Vzz's axis say little.", "The line was fitted to shifts from −1.47 to +2.45 mm/s, so one outside that range may be further off."], "caution": "The crystal's structure or ground state is in some doubt; see the notes after the results.", "structure": {"cell": {"a": 7.503, "c": 3.46}, "sites": [["Mg", "4g", 0.1569, 0.6569, 0], ["Au", "4h", 0.3612, 0.8612, 0.5], ["In", "2b", 0, 0, 0.5]], "relaxed_in": "r²SCAN", "starting_structure": "a calculated one from the Alexandria database"}, "values": {"sites": {"Au": {"isomer_shift_mm_per_s": null, "quadrupole_splitting_mm_per_s": -1.2, "Vzz_1e21_V_per_m2": -10.2, "asymmetry": 0.82, "Vzz_axis": "at right angles to c (towards a neighbouring Au)"}}}, "ground_state": {"method": "r²SCAN", "program": "dft", "energy_above_hull_meV_per_atom": 30, "magnetic_order": "none"}, "notes_on_the_results": {"notes": ["The parameters are for atoms at rest. Velocities are for the γ ray of 77.3 keV. The splitting has the sign of eQVzz, for the ground level's tabulated quadrupole moment Q of +547 mb (Stone, IAEA, INDC(NDS)-0833, 2021).", "At Au the isomer shift comes out as +5.02 mm/s.", "By Löwdin's projections in the DFT code, Au's d orbitals hold 9.79 electrons, and dxy + dx²−y² − (dxz + dyz)/2 − dz² is 0.00, with z along the axis of Vzz. These counts move charge from anions to cations, so they compare only between sites with like neighbours, and to about 0.03 electron. A positive imbalance makes Vzz more positive, but uneven p orbitals, which aren't counted, often outweigh it.", "The isomer shift is against a source in Pt, from the density at the nucleus by a straight line that is fitted to the measured shifts of 12 sites. It misses those by nearly a fifth of their range, so the shift isn't given as a value.", "The remaining notes are on the crystal's structure and ground state.", "Another structure of this formula, one built by analogy with a form of Sc₂Au₂In, in space group P4_2/mnm, lies 6 meV per atom below the crystal."]}, "run_times": {"this_property": ["r²SCAN single point with electric field gradients (10 atoms, 2,106 k-points): 6.0 min on 4 vCPUs (Intel Xeon).", "r²SCAN single point with electric field gradients on a coarser k-mesh as a check (10 atoms, 980 k-points): 61 s on 4 vCPUs (Intel Xeon).", "r²SCAN single point (10 atoms, 448 k-points): 27 s on 4 vCPUs (AMD EPYC).", "Together these used 30 vCPU-minutes."]}}